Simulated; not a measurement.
{"formula": "GeS2", "space_group": "I4_1/acd", "property": "point defect", "of": {"defect": "S on Ge's site"}, "method": {"name": "r²SCAN+rVV10 supercell at one k-point, searched from several starting structures in PBEsol, corrected for its size, and set against HSE06's band edges", "program": "VASP 6.6.1, with our DFT code for the band edges and the permittivity, and pydefect 0.10.1 for the correction", "known_error": "This sort of defect wasn't checked systematically, but donors' levels deeper than 0.1 eV were 0.4 eV from measured ones on average, and anion vacancies' 0.6 eV; formation energies were 0.5 eV off for Schottky and Frenkel pairs, nearly all in halides, and a like calculation of neutral oxygen vacancies was 0.8 eV off."}, "notes": ["Charges from +2 to −2 were calculated, in a supercell of 48 atoms whose images lie 11.0 Å apart. There, at one mean-value k-point, away from Γ, VASP relaxed 20 defect structures with PBEsol, and then, with r²SCAN+rVV10, the best at each charge that the defect held. A relaxation stops, often at its first step in the second functional, once it is predicted to gain under 4 meV more in the first or 8 meV in the second, and that gain is counted. One that runs out of steps may have up to 50 meV left. The size correction (after Kumagai and Oba) uses a static permittivity of 6.4 to 6.8 by axis.", "The remaining notes are on the crystal's structure and ground state.", "The gap in r²SCAN+rVV10 is typically 20 to 30% too narrow, by our tests."], "caution": "Some of these results are doubtful; see the notes after them.", "structure": {"origin_choice": 2, "cell": {"a": 11.046, "c": 18.837}, "sites": [["Ge", "32g", 0.0943, 0.1247, 0.3109], ["S", "16d", 0, 0.25, 0.0137], ["S", "16e", 0.2125, 0, 0.25], ["S", "32g", 0.0307, 0.0136, 0.8759]], "relaxed_in": "r²SCAN+rVV10", "starting_structure": "a calculated one from the Materials Project"}, "values": {"host_band_gap_eV": 3.36, "stable_charges": [2, 1, 0, -1, -2], "transition_levels": [{"charges": "+2/+1", "above_valence_band_eV": 0.33, "below_conduction_band_eV": 3.02}, {"charges": "+1/0", "above_valence_band_eV": 1.01, "below_conduction_band_eV": 2.35}, {"charges": "0/-1", "above_valence_band_eV": 1.93, "below_conduction_band_eV": 1.43}, {"charges": "-1/-2", "above_valence_band_eV": 2.4, "below_conduction_band_eV": 0.96}], "formation_energy_with_fermi_level_at_valence_band_top_eV": {"+2": 1.06, "+1": 1.4, "0": 2.4, "-1": 4.33, "-2": 6.73}, "formation_energy_with_fermi_level_in_mid_gap_eV": 2.4, "growth_for_these_energies": {"favours_the_defect": "most", "chemical_potentials_from_elements_at_0_K_eV": {"S": 0.0, "Ge": -1.19}, "in_equilibrium_with": ["elemental S"]}, "opposite_growth": {"chemical_potentials_from_elements_at_0_K_eV": {"S": -0.6, "Ge": 0.0}, "in_equilibrium_with": ["elemental Ge"], "adds_to_formation_energy_eV": 1.79}, "unpaired_electrons": {"+2": 0, "+1": 1, "0": 0, "-1": 1, "-2": 0}, "capture_of_a_carrier": {"charge_before": -1, "captures": "hole", "zero_phonon_line_eV": 1.93, "relaxation_energy_eV": 0.72, "mean_phonon_energy_meV": 13, "huang_rhys_factor": 54.4, "classical_barrier_to_nonradiative_capture_eV": 0.5, "emission_peak_if_radiative_eV": 1.2, "emission_width_at_300_K_eV": 0.46}}, "ground_state": {"method": "r²SCAN+rVV10", "program": "our DFT code", "energy_above_hull_meV_per_atom": 0, "magnetic_order": "none"}, "notes_on_the_results": {"notes": ["Aligned by the mean electrostatic potential, HSE06's valence-band top lies 0.47 eV below r²SCAN+rVV10's, and its conduction-band bottom 0.31 eV above r²SCAN+rVV10's, whose gap is 2.58 eV with the supercell's settings. Unless it is said below, a deep level stays put while those edges move, so its depth changes by that edge's shift.", "At a charge of +2, it has 3 S at 2.03 Å, where Ge had 4 S at 2.22 Å (of which 1 S is now 3.86 Å away), and lies 0.9 Å off the site, and one S atom has moved 1.0 Å away from the defect's site, and two S have formed a bond of 2.08 Å. At a charge of +1, with one unpaired electron and 53% of the atoms' spin on one S, it has 2 S at 2.06 Å, where Ge had 4 S at 2.22 Å (of which 2 S are now 2.64 to 3.09 Å away), and one S atom has moved 1.1 Å away from the defect's site, and two S have formed a bond of 2.11 Å. At a charge of 0, it has 3 S at 2.09 to 2.12 Å, where Ge had 4 S at 2.22 Å (of which 1 S is now 2.77 Å away), and lies 0.3 Å off the site. At a charge of −1, with one unpaired electron and 68% of the atoms' spin on two S, it has 2 S at 2.04 to 2.11 Å, where Ge had 4 S at 2.22 Å (of which 2 S are now 2.58 to 3.51 Å away), and lies 1.2 Å off the site. At a charge of −2, it has 2 S at 2.04 to 2.16 Å, where Ge had 4 S at 2.22 Å (of which 2 S are now 2.75 to 3.52 Å away), and lies 1.1 Å off the site.", "At a charge of −1 the defect can capture a hole from the valence-band top, which frees 1.93 eV. The atoms then move, by 13.6 amu^½ Å in mass-weighted distance, and give 0.72 eV to phonons, so the emission peaks at 1.20 eV. Of that relaxation, 0.07 eV is the correction for the cell's size, mostly for the ions' polarisation beyond it. The motion and its forces are only those within the cell. By the forces that set off that motion, the phonons' mean energy is 13 meV, and so the Huang–Rhys factor is 54. That makes the band 0.23 eV wide at half its height in the cold, and 0.46 eV at 300 K. The two states' parabolas cross 0.50 eV up, which is the classical barrier to capture without light. Any error in HSE06's gap passes into these energies. Stiff modes rule the phonons' mean energy, so the Huang–Rhys factor is a lower bound. In our tests in GaN, this method's emission peaks were 0.15 to 0.9 eV too low.", "The level (+2/+1) lies inside r²SCAN's own valence band, and would leave the gap if it moved with that edge to HSE06's. Only the nearest neighbours are listed, so longer bonds may be left out. HSE06 often makes so wide a gap too narrow, by a few tenths of an eV or, in the widest, by over 2 eV, so levels may lie further from one edge or both than is given, and one just inside the true gap may be missed. The edges' error also passes into the formation energies of charged states, and of those with a shallow or localised carrier.", "Another form of this crystal is 2 meV per atom lower, so this one may be unstable to a distortion that this supercell can't hold."]}, "run_times": {"this_property": ["Our DFT code, r²SCAN single point (48 atoms, 2×2×2 k-mesh): 22 s on 4 vCPUs (AMD EPYC).", "Our DFT code, r²SCAN single point (48 atoms, 32 k-points): 20 s on 16 vCPUs (AMD EPYC).", "Our DFT code, r²SCAN single point with band energies, 4 runs (48 atoms): from 15 s (16 k-points, bands at 4 k-points) to 40 s (2×2×2 k-mesh, bands at 31 k-points) on 16 vCPUs (AMD EPYC), summing to 99 s.", "Our DFT code, HSE06 single point with band energies (48 atoms, 9 k-points, bands at 2 k-points): 3.8 min on 32 vCPUs (AMD EPYC).", "Our DFT code, r²SCAN DFPT Γ-point phonons, permittivity and Born charges with their ground state (48 atoms, 16 k-points, further k-points of its own for the field's response): 4.5 min on 16 vCPUs (AMD EPYC).", "pydefect, finite-size charge corrections, 20 runs: 2 to 4 s each on 4 vCPUs, summing to 56 s.", "Its runs, timed or not, include those on the perfect crystal, and any on an element, but not those behind its hull of competing phases."]}}